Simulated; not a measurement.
{"formula": "LiBaLuSe3", "space_group": "Cmcm", "property": "relaxed structure and formation energy", "method": {"name": "r²SCAN+rVV10", "program": "dft"}, "notes": ["A learned potential took the relaxation's first steps, and DFT finished it. No distortion of lower symmetry was looked for, except any that an order of spins or orbitals brings, so the crystal may be unstable against one.", "The hull is built from a list of measured and predicted phases of these elements, in the same method. Most of those were relaxed by a learned potential and then loosely by DFT, which in a few left the potential's cell as it was.", "A label such as Se1 counts that element's sites, in the structure's order.", "Our list of phases has no other structure of this formula, so none was compared.", "The gap in r²SCAN+rVV10 is typically 20 to 30% too narrow, by our tests."], "structure": {"cell": {"a": 4.183, "b": 13.866, "c": 10.485}, "sites": [["Li", "4c", 0, 0.4698, 0.25], ["Ba", "4c", 0, 0.7463, 0.25], ["Lu", "4a", 0, 0, 0], ["Se", "4c", 0, 0.0668, 0.25], ["Se", "8f", 0, 0.3678, 0.0551]], "relaxed_in": "r²SCAN+rVV10", "before_relaxation": {"source": "a calculated one, made by putting other elements into a structure from the Materials Project or the Crystallography Open Database and relaxing it with the learned potential PET-OMat", "space_group": "Cmcm", "cell": {"a": 4.221, "b": 14.08, "c": 10.583}, "sites": [["Li", "4c", 0, 0.4717, 0.25], ["Ba", "4c", 0, 0.747, 0.25], ["Lu", "4a", 0, 0, 0], ["Se", "4c", 0, 0.0672, 0.25], ["Se", "8f", 0, 0.3697, 0.0561]]}}, "values": {"formation_energy_eV_per_atom": -2.091, "energy_above_hull_meV_per_atom": 0, "cohesive_energy_eV_per_atom": 4.85, "band_gap_eV": 1.79, "gap_is_direct": false, "least_direct_gap_eV": 2.0, "density_g_per_cm3": 6.07, "volume_Å3_per_atom": 25.34, "magnetic_order": "none", "dimensions_of_bonding": 3, "is_polar": false, "nearest_neighbours_Å": {"Li–Se": 2.48, "Lu–Se": 2.78, "Ba–Se": 3.25}, "neighbours": {"Li": "4 Se (2 at 2.48 and 2 at 2.49 Å) [LiSe₄ tetrahedron, angles 108 to 114°]", "Ba": "8 Se (2 at 3.25, 4 at 3.38 and 2 at 3.57 Å)", "Lu": "6 Se (2 at 2.78 and 4 at 2.84 Å) [LuSe₆ octahedron, angles 85 to 95°]", "Se1": "2 Li at 2.49 Å (114° apart), 2 Lu at 2.78 Å and 2 Ba at 3.25 Å", "Se2": "1 Li at 2.48 Å, 2 Lu at 2.84 Å and 3 Ba (2 at 3.38 and 1 at 3.57 Å)"}, "shortest_distances_of_other_pairs_Å": {"Li–Lu": 3.38, "Li–Ba": 3.74}, "lowest_mixture_of_other_formulas": [{"formula": "LiLuSe2", "space_group": "R-3m", "share_of_atoms": 0.667, "formation_energy_eV_per_atom": -1.911, "structure_is_by_analogy": true}, {"formula": "BaSe", "space_group": "Fm-3m", "share_of_atoms": 0.333, "formation_energy_eV_per_atom": -2.395, "structure_is_from": "the Materials Project"}], "energy_above_that_mixture_meV_per_atom": -19}, "notes_on_the_results": {"notes": ["Through its 4 Se, Li shares edges with 3 Ba and 4 Lu, and corners with 2 Li (Li–Se–Li 114°) and 4 Ba. Through its 8 Se, Ba shares faces with 2 Ba, edges with 3 Li, 4 Ba and 6 Lu, and corners with 4 Li and 4 Lu. Through its 6 Se, Lu shares edges with 4 Li, 6 Ba and 2 Lu, and corners with 4 Ba and 2 Lu (Lu–Se–Lu 141°).", "The formation energy is relative to bcc Li, bcc Ba, hcp Lu (ferromagnetic in r²SCAN+rVV10, unlike the real metal; the moments lower that metal by about 25 meV per Lu atom) and trigonal Se.", "The relaxed crystal is itself among the listed phases, one from OQMD.", "No moments survive from a start with parallel spins.", "The band gap is indirect, from Γ to the zone-boundary point k = (0, 1, 0). The least direct gap lies at the zone-boundary point k = (0, 1, 0). Here k is in the reciprocal axes of the conventional cell."], "on_the_method": {"known_error": "On compounds with a large volume per atom in our tests, it missed measured formation enthalpies by 0.06 eV per atom and volumes by 1.7% on average. Its competing phases and elements may have used any of our builds. Put on one zero, their energies agreed within 0.13 meV per atom in nine of ten, but about one magnetic run in fifty ended in another state."}}, "run_times": {"relaxation_and_ground_state": ["r²SCAN+rVV10 single point, 2 runs (12 atoms): 32 s (144 k-points) and 43 s (48 k-points, spin-polarised) on 4 vCPUs (Intel Xeon).", "r²SCAN+rVV10 relaxation (12 atoms, 48 k-points, 5 steps): 10 s on 16 vCPUs (Intel Xeon).", "r²SCAN+rVV10 single point with band energies (12 atoms, 48 k-points, bands at 52 k-points): 15 s on 16 vCPUs (Intel Xeon).", "r²SCAN+rVV10 single point with band energies (12 atoms, 48 k-points, bands at 13 k-points): 22 s on 4 vCPUs (Intel Xeon).", "Together these used 13 vCPU-minutes."]}}